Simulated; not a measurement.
{"formula": "Ta11Ru", "space_group": "Immm", "property": "optical response and colour of a metal", "method": {"name": "r²SCAN", "program": "dft", "known_error": "In our tests on 21 metals, its reflectance near 633 nm missed the measured one by 4 percentage points in the median, but by 19 to 28 in copper, TiN and AuAl₂, and in an earlier test by 38 in VN."}, "notes": ["The spectrum is that of independent particles, without local fields or spin–orbit coupling. The free electrons' damping isn't calculated, but taken as 0.1 eV. The transitions between bands are smeared by 0.1 eV, and their lifetimes, which would smooth peaks and dips, are left out.", "A reflectance is a flat surface's at normal incidence, and the colour is that of its mirror reflection in daylight. They and ε are means over polarisations. The film is free-standing and has that mean ε, and the sunlight is AM1.5G. The sphere is far smaller than the wavelength, and a value for a range is a mean over photon energy.", "The lowest plasmon is taken as the first energy at which ε₁ rises through zero with an ε₂ under 2, or under 5 if that zero is sharp. The strongest peak of energy loss can lie far higher. Over 8 eV ε₁ often grazes zero, so the plasmon can be many eV wide, and another zero could have counted. Its energy hasn't been tested against measurement."], "values": {"unscreened_plasma_energy_of_free_electrons_eV": 6.18, "least_unscreened_plasma_energy_over_polarisations_eV": 5.62, "polarisation_of_plasmon_and_onset": "along b", "lowest_plasmon_eV": 22.18, "interband_onset_eV": null, "reflectance_percent": {"450 nm": 51, "550 nm": 52, "633 nm": 55, "650 nm": 56}, "permittivity_at_633_nm": {"ε1": -3.0, "ε2": 18}, "interband_ε2": {"0.5 eV": 89, "0.75 eV": 41, "1 eV": 23, "1.25 eV": 19, "1.5 eV": 20, "2 eV": 17, "3 eV": 16, "5 eV": 13}, "plasmonic_quality_−ε1/ε2_at_633_nm": 0.17, "colour_CIELAB": {"L*": 78, "a*": 1, "b*": 2, "C*": 2}, "sunlight_absorbed_by_an_opaque_piece_percent": 35, "daylight_through_a_10_nm_film_percent": 24, "width_of_hyperbolic_range_eV": 0.0, "absorption_of_a_small_sphere_in_water_um2_per_um3": {"400 to 700 nm": 14, "700 to 1350 nm": 4.9}, "mean_interband_ε2_from_800_to_2500_nm": 32}, "structure": {"cell": {"a": 4.637, "b": 6.578, "c": 13.833}, "sites": [["Ta", "2a", 0, 0, 0], ["Ta", "4h", 0, 0.2419, 0.5], ["Ta", "4i", 0, 0, 0.3296], ["Ta", "4j", 0.5, 0, 0.1642], ["Ta", "8l", 0, 0.254, 0.1635], ["Ru", "2d", 0.5, 0, 0.5]], "relaxed_in": "r²SCAN", "starting_structure": "a guess, made by putting other elements into another crystal's structure, and relaxing or resizing it with learned potentials"}, "ground_state": {"method": "r²SCAN", "program": "dft", "energy_above_hull_meV_per_atom": 17, "magnetic_order": "none"}, "notes_on_the_results": {"notes": ["The free electrons' plasma energy is 6.18 eV (5.6 along a, 7.0 along b and 5.9 along c). The plasmon is given for light polarised along b, where the crystal conducts best. That polarisation's ε₁ first rises through zero at 2.14 eV, but with an ε₂ of 19 that is too damped to count as a plasmon. The lowest zero that is sharp, or has little loss, is the plasmon at 22.18 eV.", "Up to 8 eV, the mean ε₂ of the transitions between bands has a local peak of 17 at 5.6 eV. For light polarised along b, the ε₂ of the transitions between bands is already over 1 at 0.3 eV, the lowest energy that is looked at, so no onset is given. A clear window, in which it stays under 1 just above the plasmon, is looked for only where the plasmon lies under 5 eV.", "The absorption of a small sphere of it in water has no strong, clear peak between 0.5 and 5 eV, but rises to 36 μm² per μm³ by 5 eV. The sphere's plasmon needs ε₁ near −3.5 and a small ε₂.", "From 3.34 eV to 4.02 eV, ε₁ is negative for one polarisation and positive for another, and that is the widest of several such stretches. But to count as hyperbolic it has to be larger in size than ε₂ in both, and no such range is 0.05 eV wide. Within that stretch it comes nearest at 3.60 eV, where ε is −0.67 + 15i along a, 0.29 + 15i along b and −1.2 + 15i along c."]}, "run_times": {"this_property": ["r²SCAN single point with independent-particle optics (12 atoms, 320 k-points, 160-point k-mesh for the optics, 207 bands, k·p interpolation between the k-points): 4.0 min on 4 vCPUs (AMD EPYC)."]}}